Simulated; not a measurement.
{"formula": "Sr2TiPd4Sb3", "space_group": "P-4m2", "property": "magnetic ground state among collinear orders", "method": {"name": "r²SCAN", "program": "dft", "known_error": "On metals with no moment on V to Ni or in an f shell in our tests, it told rightly whether a magnet has a net moment or is an antiferromagnet in 4 of 7, gave moments to 7 of 18 that have no magnetic order, and made weak magnets' moments several times too large. Its competing phases and elements may have used any of our builds. Put on one zero, their energies agreed within 0.13 meV per atom in nine of ten, but about one magnetic run in fifty ended in another state."}, "notes": ["The moments are spins alone, and a site's is that within a sphere whose radius is about 0.4 of its atom's shortest bond.", "A label such as Pd3 counts that element's sites, in the structure's order.", "The values with spin–orbit coupling rest on a further run, with no atom moved and the spins started along c. All the others leave it out.", "r²SCAN can give a metal moments that are too large, or that the real one lacks, and can choose the wrong order."], "caution": "Some of these results are doubtful; see the notes after them.", "values": {"magnetic_order": "ferromagnetic", "kind_of_order_is_decided_in_this_method": true, "net_moment_μB_per_formula_unit": 1.23, "magnetisation_T": 0.064, "site_moments_μB": {"Ti": 0.95, "Pd3": -0.06, "Sb1": -0.03}, "spin_polarisation_at_fermi_level_percent": -11, "with_spin_orbit": {"sizes_of_spin_moments_μB": {"Ti": 0.95}, "net_spin_moment_μB_per_formula_unit": 1.25}, "without_it_on_the_same_k_points": {"sizes_of_spin_moments_μB": {"Ti": 0.96}, "net_spin_moment_μB_per_formula_unit": 1.25}, "list_of_orders": [{"order": "spins opposed in none of the Ti–Ti pairs at 4.50 Å and all at 11.10 Å", "energy_meV_per_magnetic_atom": -5.6}, {"order": "parallel spins", "energy_meV_per_magnetic_atom": 0}, {"order": "spins opposed in none of the Ti–Ti pairs at 4.50 Å and half at 11.10 Å", "energy_meV_per_magnetic_atom": 4.2}, {"order": "spins opposed in 1/4 of the Ti–Ti pairs at 4.50 Å and all at 11.10 Å", "energy_meV_per_magnetic_atom": 5.3}, {"order": "spins opposed in all of the Ti–Ti pairs at 4.50 Å and all at 11.10 Å (0.5 μB on Ti)", "energy_meV_per_magnetic_atom": 71}]}, "structure": {"cell": {"a": 4.503, "c": 11.102}, "sites": [["Sr", "2g", 0, 0.5, 0.2602], ["Ti", "1a", 0, 0, 0], ["Pd", "1c", 0.5, 0.5, 0.5], ["Pd", "1d", 0, 0, 0.5], ["Pd", "2g", 0, 0.5, 0.8727], ["Sb", "1b", 0.5, 0.5, 0], ["Sb", "2g", 0, 0.5, 0.6327]], "relaxed_in": "r²SCAN", "starting_structure": "a calculated one from the Alexandria database"}, "ground_state": {"method": "r²SCAN", "program": "dft", "energy_above_hull_meV_per_atom": 72}, "notes_on_the_results": {"notes": ["By their coarse meshes of k-points, the list's energies can be several meV off.", "The polarisation is averaged over about 0.1 eV, and is negative since it favours the minority spin.", "This is the lowest state found from nine collinear starts. The list's distances and energies, per Ti, are from rougher runs with fewer k-points, on the structure relaxed from parallel spins. With the full k-points, and relaxed only where that promised a gain, the best other state lies 5.0 meV per Ti higher. The list leaves out further states, from +32 up."]}}